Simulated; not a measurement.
{"formula": "Rb2K2IrO4", "space_group": "C2/m", "property": "refractive index and optical absorption", "method": {"name": "r²SCAN by independent particles, moved to HSE06's gap, without excitons, local fields, phonons or spin–orbit coupling", "program": "dft", "known_error": "We have no test on magnets, and in our tests on 54 other crystals with direct gaps over 1.2 eV, it missed the refractive index measured below the gap by 3% on average."}, "notes": ["Spin–orbit coupling, which is left out, may change the gap and this spectrum.", "The onsets share the error of HSE06's gap. In our one test on a magnet of a 4d or 5d metal HSE06's gap was about 2 eV wider than the measured one, and in 44 magnetic insulators of 3d metals it missed by 0.7 eV on average.", "The remaining notes are on the crystal's structure and ground state.", "With spin–orbit coupling a gap in r²SCAN is usually too narrow, so it needn't be nearer the real one than the gap without.", "The magnetic orders were compared without spin–orbit coupling, which is strong on Ir, and can change which is lowest.", "r²SCAN can choose the wrong magnetic order, or give one to a crystal that really has none."], "caution": "Some of these results are doubtful; see the notes after them.", "structure": {"cell": {"a": 9.67, "b": 6.435, "c": 6.057, "beta": 107.53}, "sites": [["Rb", "4i", 0.3834, 0, 0.1631], ["K", "4i", 0.195, 0, 0.5914], ["Ir", "2a", 0, 0, 0], ["O", "8j", 0.1124, 0.2098, 0.1994]], "relaxed_in": "r²SCAN", "starting_structure": "a calculated one, made by putting other elements into a structure from the Materials Project or the Crystallography Open Database and relaxing it with the learned potential PET-OMat"}, "values": {"refractive_index_at_long_wavelengths": 1.87, "electronic_permittivity": 3.48, "refractive_index_at_589_nm": 1.95, "refractive_index_at_589_nm_by_polarisation": {"at 33° from a": 1.74, "along b": 2.05, "at 51° from c": 2.05}, "birefringence_at_long_wavelengths": 0.258, "birefringence_at_589_nm": 0.312, "abbe_number": null, "onset_of_direct_absorption_at_1_per_μm_eV": 2.38, "onset_above_band_gap_eV": 0.01, "onset_of_direct_absorption_at_10_per_μm_eV": 4.02, "direct_absorption_at_589_nm_per_μm": 0, "efficiency_of_an_ideal_solar_cell_0.5_μm_thick_by_direct_absorption_percent": 6.9}, "ground_state": {"method": "r²SCAN", "program": "dft", "energy_above_hull_meV_per_atom": 0, "magnetic_order": "antiferromagnetic"}, "notes_on_the_results": {"notes": ["Every transition is moved up by 1.32 eV, which makes the least direct gap 2.38 eV, as in HSE06. That is also its band gap, to within 0.02 eV.", "The transition across r²SCAN's least direct gap is forbidden or nearly so: its Kane energy 2|p|²/m is under 0.01 eV. No transition at that point up to 3.0 eV higher has a mean Kane energy of 1 eV.", "Some polarisation reaches 1 per μm at 2.38 eV, but from 2.60 to 2.87 eV none does, and only at 3.05 eV do they all. The first polarisation lies at 4° from a and the last nearly perpendicular to the bc plane, 28° apart. In between, the strongest absorption falls back to 0.00 per μm, at 2.78 eV.", "Up to 9 eV, the mean ε₂, smoothed by 0.1 eV, has 6 peaks, of which the lowest in energy and the most prominent are 0.25 at 3.0 eV, 5.2 at 4.2 eV, 3.9 at 4.7 eV and 1.6 at 5.9 eV.", "The mean index rises by 0.0293 from 656 to 486 nm, for an Abbe number of 32.5, which doesn't count, since the crystal absorbs at or near those wavelengths.", "Sunlight (AM1.5G) offers 7.9 mA/cm² above the band gap of 2.37 eV, of which a film 500 nm thick on a mirror, with no reflection at its front, absorbs 3.6. With only the radiative loss of a perfect absorber with that gap, a film's efficiency would be 6.9%. That is as uncertain as the absorption near the edge.", "The shift exceeds the gap that it corrects, so the strength of the absorption near the edge is uncertain. Where that absorption is strong, the index is uncertain too, even at long wavelengths. In a magnet one shift for all transitions is crude, and those within an ion's own shell, which colour many such crystals, are missing. If p, d or f levels of Ir form a band edge, spin–orbit coupling mixes them, which can brighten a weak or forbidden transition, though not one that parity forbids, and can shrink the spread between polarisations.", "A weaker band lies below the main absorption, and the onset at 1 per μm may be either's.", "The remaining notes are on the crystal's structure and ground state.", "Without a U, the gap in r²SCAN of a compound with moments on an open d shell can be several times too narrow."]}, "run_times": {"this_property": ["HSE06 single point with band energies (18 atoms, 30 k-points, bands at 4 k-points, spin-polarised): 33 s on 16 vCPUs (AMD EPYC).", "r²SCAN single point with independent-particle optics (18 atoms, 120 k-points, 157 bands, k·p interpolation between the k-points, spin-polarised): 53 s on 16 vCPUs (AMD EPYC).", "r²SCAN single point with independent-particle optics (18 atoms, 120 k-points, 1 k-point for the optics, 36 empty bands, spin-polarised): 27 s on 16 vCPUs (AMD EPYC).", "Together these used 30 vCPU-minutes."]}}